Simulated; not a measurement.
{"formula": "Fe4Al13", "space_group": "C2/m", "property": "a calculation that gave no result", "of": "the elastic constants, and the bulk, shear and Young's moduli, in a hybrid", "method": {"name": "small strains in a hybrid, starting from the crystal as relaxed in B3LYP", "program": "dft", "in_general": "The crystal is strained slightly along each independent direction, in the hybrid that relaxed it and its own magnetic order. Each cell's atoms are relaxed on a coarse k-mesh, and r²SCAN's change of stress on a fine one corrects for that, except in a magnetic or correlated insulator, or where a strain nearly closes r²SCAN's gap. The moduli are Hill's means at 0 K. The DFT code relaxes the crystal and each strained cell's atoms, and gives the stresses. Our own scripts combine them and fit the constants."}, "notes": ["Its times may leave out other runs that it had begun."], "structure": {"cell": {"a": 15.405, "b": 8.168, "c": 12.495, "beta": 108.08}, "sites": [["Fe", "4i", 0.0968, 0, 0.5128], ["Fe", "4i", 0.0977, 0, 0.8802], ["Fe", "4i", 0.4065, 0, 0.5113], ["Fe", "4i", 0.4149, 0, 0.1196], ["Fe", "8j", 0.1777, 0.2874, 0.2233], ["Al", "2a", 0, 0, 0], ["Al", "4h", 0, 0.2531, 0.5], ["Al", "4i", 0.0246, 0, 0.6726], ["Al", "4i", 0.1762, 0, 0.2223], ["Al", "4i", 0.2019, 0, 0.7317], ["Al", "4i", 0.2565, 0, 0.5312], ["Al", "4i", 0.2598, 0, 0.9781], ["Al", "4i", 0.4134, 0, 0.7129], ["Al", "4i", 0.4242, 0, 0.9196], ["Al", "4i", 0.4341, 0, 0.3283], ["Al", "8j", 0.0079, 0.2309, 0.1683], ["Al", "8j", 0.1303, 0.2167, 0.3899], ["Al", "8j", 0.1378, 0.2192, 0.0247], ["Al", "8j", 0.1766, 0.2744, 0.8344], ["Al", "8j", 0.1852, 0.2811, 0.6131]], "relaxed_in": "B3LYP", "starting_structure": "a calculated one from the Materials Project"}, "notes_on_the_results": {"notes": ["The electrons did not reach self-consistency."]}, "run_times": {"this_calculation": ["r²SCAN relaxation in a fixed cell for the elastic constants, 9 runs (51 atoms, 144 k-points, spin-polarised): from 15 min to 99 min (both of those: 6 steps) on 16 vCPUs, summing to 6.5 h.", "B3LYP relaxation in a fixed cell for the elastic constants, 5 runs (51 atoms, 9 k-points, spin-polarised): from 92 min to 6.0 h (both of those: 8 steps) on 16 vCPUs, summing to 15 h.", "B3LYP relaxation in a fixed cell for the elastic constants, 4 runs (51 atoms, 9 k-points, spin-polarised): from 63 min (8 steps) to 90 min (9 steps) on 32 vCPUs, summing to 4.9 h.", "r²SCAN single point for the elastic constants, 14 runs (51 atoms, spin-polarised): from 87 s (9 k-points) to 24 min (144 k-points) on 16 vCPUs, summing to 1.9 h.", "r²SCAN single point for the elastic constants, 2 runs (51 atoms, 9 k-points, spin-polarised): 17 to 33 s each on 16 vCPUs.", "r²SCAN single point for the elastic constants, with its SCF unconverged, 2 runs (51 atoms, 144 k-points, spin-polarised): 46 to 95 min each on 16 vCPUs (Intel Xeon).", "Together these used 568 vCPU-hours."]}}